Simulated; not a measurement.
{"formula": "MnV4O12", "space_group": "C2", "property": "phonon spectrum", "method": {"name": "harmonic phonons by finite displacements in r²SCAN+U", "program": "The DFT code for the forces and phonopy 4.13 for the interpolation, with our own scripts for the force constants and sums", "known_error": "In our tests of r²SCAN on magnetic insulators, mostly with a U, the highest optical frequency at Γ, without any longitudinal shift, was typically 1% from the measured one and at worst 35% (17 crystals), and the entropy, which lacks the spins' part, up to 22% too low (4)."}, "notes": ["The force constants are from frozen waves at 6 distinct wavevectors, on a superlattice that is at least 11 Å across. One further wave was calculated apart, and the interpolation doesn't use it.", "The LO–TO splitting is from Born charges and ε∞ found by perturbation theory with PBEsol+U, on the crystal as relaxed in PBEsol+U, with a U of 3.9 eV on Mn and 2.4 eV on V, so the longitudinal modes and the highest frequency are less sure than the rest.", "The optical frequencies at Γ are without the shift of the longitudinal modes.", "The sums over the modes are given whether or not the crystal survives to each temperature, and leave out anharmonicity, thermal expansion and the spins' part.", "An instability between the calculated wavevectors could be missed, as could a weak one to a uniform strain.", "The Debye temperature is that of a Debye spectrum with the same mean frequency, and can lie far from the usual one, which rests on the sound waves.", "Wavevectors q are in the reciprocal axes of the conventional cell.", "The remaining notes are on the crystal's structure and ground state.", "In our tests on oxides, the gap in r²SCAN with a U missed measured ones by 0.5 eV on average, and was about as often too wide as too narrow.", "r²SCAN+U can choose the wrong magnetic order, or give one to a crystal that really has none."], "caution": "Some of these results are doubtful; see the notes after them.", "values": {"has_imaginary_modes": null, "highest_frequency_cm-1": 1068, "optical_frequencies_at_gamma_cm-1": [77, 91, 97, 116, 121, 133, 145, 183, 188, 189, 203, 214, 217, 229, 237, 241, 275, 280, 290, 305, 317, 329, 338, 352, 360, 373, 383, 388, 423, 428, 451, 459, 513, 529, 575, 582, 676, 684, 723, 748, 776, 786, 868, 914, 928, 962, 1019, 1055], "highest_longitudinal_frequency_at_gamma_cm-1": 1056, "frequencies_at_zone_boundary_cm-1": {"q = (1, 0, 0)": [17, 61, 63, 74, 79, 84, 123, 139, 152, 161, 176, 199, 199, 201, 214, 218, 234, 257, 258, 291, 294, 306, 313, 318, 338, 338, 349, 367, 368, 374, 388, 429, 449, 459, 462, 524, 545, 576, 586, 673, 687, 727, 769, 815, 858, 880, 921, 936, 993, 1016, 1068], "q = (1/2, 1/2, 1/2)": [39, 53, 64, 82, 94, 106, 120, 148, 169, 174, 183, 193, 202, 204, 221, 234, 243, 246, 260, 269, 276, 293, 298, 311, 320, 332, 335, 364, 370, 378, 389, 421, 433, 455, 474, 510, 530, 570, 581, 696, 730, 733, 779, 786, 881, 901, 935, 939, 973, 1043, 1046], "q = (1/2, 1/2, 0)": [43, 60, 64, 74, 86, 105, 114, 123, 140, 148, 166, 178, 191, 211, 217, 218, 241, 246, 256, 278, 294, 302, 309, 320, 324, 333, 348, 359, 366, 386, 392, 425, 446, 449, 475, 512, 534, 575, 584, 675, 685, 731, 759, 782, 857, 884, 930, 936, 984, 1044, 1053], "q = (0, 0, 1/2)": [48, 64, 66, 91, 93, 113, 113, 143, 150, 171, 173, 185, 192, 210, 222, 228, 232, 249, 249, 264, 268, 290, 299, 306, 309, 338, 352, 363, 366, 377, 397, 420, 425, 451, 481, 515, 526, 572, 584, 697, 708, 760, 781, 783, 858, 922, 943, 951, 955, 1020, 1057], "q = (1, 0, 1/2)": [55, 58, 65, 83, 92, 120, 127, 164, 165, 169, 182, 185, 202, 204, 221, 234, 243, 253, 261, 277, 278, 296, 305, 318, 324, 329, 340, 367, 374, 382, 387, 429, 439, 456, 468, 514, 516, 566, 589, 696, 725, 736, 753, 816, 881, 912, 934, 936, 987, 1016, 1062]}, "dispersion_cm-1": {"(ζ, 0, 0)": {"ζ = 0": [0, 0, 0, 77, 91, 97, 117, 121, 134, 145, 183, 188, 193, 203, 214, 217, 229, 237, 241, 276, 280, 290, 307, 317, 329, 350, 352, 360, 374, 388, 410, 428, 432, 451, 485, 516, 529, 577, 582, 676, 684, 748, 749, 786, 860, 914, 927, 937, 962, 1019, 1056], "ζ = 1/2": [40, 48, 68, 75, 84, 88, 116, 128, 140, 145, 172, 189, 192, 202, 214, 224, 238, 252, 254, 276, 291, 299, 309, 315, 327, 345, 353, 359, 369, 387, 403, 432, 440, 452, 475, 510, 542, 577, 584, 675, 685, 732, 765, 796, 859, 905, 924, 933, 984, 1017, 1062], "ζ = 1": [17, 61, 63, 74, 79, 84, 123, 139, 152, 161, 176, 199, 199, 201, 214, 218, 234, 257, 258, 291, 294, 306, 313, 318, 338, 338, 349, 367, 368, 374, 388, 429, 449, 459, 462, 524, 545, 576, 586, 673, 687, 727, 769, 815, 858, 880, 921, 936, 993, 1016, 1068]}, "(0, ζ, 0)": {"ζ = 0": [0, 0, 0, 77, 91, 97, 116, 121, 133, 145, 183, 189, 189, 203, 214, 217, 229, 237, 243, 275, 285, 290, 305, 317, 331, 338, 354, 373, 376, 383, 388, 423, 439, 459, 474, 513, 529, 575, 583, 676, 684, 723, 768, 776, 845, 868, 928, 938, 973, 1053, 1055], "ζ = 1/2": [43, 60, 66, 73, 89, 100, 121, 132, 133, 161, 163, 180, 184, 211, 219, 226, 228, 247, 249, 276, 294, 300, 310, 319, 327, 330, 348, 376, 376, 386, 389, 428, 444, 458, 466, 526, 527, 574, 584, 675, 685, 726, 769, 783, 863, 865, 928, 939, 984, 1039, 1064], "ζ = 1": [17, 61, 63, 74, 79, 84, 123, 139, 152, 161, 176, 199, 199, 201, 214, 218, 234, 257, 258, 291, 294, 306, 313, 318, 338, 338, 349, 367, 368, 374, 388, 429, 449, 459, 462, 524, 545, 576, 586, 673, 687, 727, 769, 815, 858, 880, 921, 936, 993, 1016, 1068]}, "(0, 0, ζ)": {"ζ = 0": [0, 0, 0, 77, 91, 97, 117, 121, 133, 145, 183, 188, 189, 204, 215, 217, 229, 237, 241, 275, 280, 290, 308, 317, 329, 341, 352, 360, 378, 385, 388, 423, 428, 451, 473, 513, 529, 582, 593, 684, 705, 748, 774, 786, 864, 914, 924, 958, 962, 1019, 1056], "ζ = 1/4*": [28, 37, 62, 82, 93, 99, 122, 137, 148, 155, 171, 182, 189, 199, 223, 228, 232, 237, 240, 265, 285, 291, 301, 314, 321, 338, 355, 357, 373, 378, 394, 424, 425, 453, 480, 506, 531, 580, 588, 689, 713, 746, 779, 785, 859, 919, 931, 956, 961, 1020, 1056], "ζ = 1/2": [48, 64, 66, 91, 93, 113, 113, 143, 150, 171, 173, 185, 192, 210, 222, 228, 232, 249, 249, 264, 268, 290, 299, 306, 309, 338, 352, 363, 366, 377, 397, 420, 425, 451, 481, 515, 526, 572, 584, 697, 708, 760, 781, 783, 858, 922, 943, 951, 955, 1020, 1057]}}, "density_of_states": {"bin_width_cm-1": 100, "percent_of_modes": [10, 15, 18, 17, 8, 8, 3, 7, 4, 7, 4]}, "mean_frequency_cm-1": 418, "mean_frequency_by_element_cm-1": {"Mn": 311, "V": 392, "O": 435}, "debye_temperature_of_the_mean_frequency_K": 802, "widest_gap_cm-1": 74, "branch_groups": [{"branches": 35, "range_cm-1": [0, 487], "kinetic_energy_percent": {"O": 71, "V": 21}}, {"branches": 2, "range_cm-1": [500, 545], "kinetic_energy_percent": {"O": 52, "V": 42}}, {"branches": 2, "range_cm-1": [566, 599], "kinetic_energy_percent": {"O": 54, "V": 45}}, {"branches": 5, "range_cm-1": [673, 816], "kinetic_energy_percent": {"O": 68, "V": 31}}, {"branches": 5, "range_cm-1": [845, 993], "kinetic_energy_percent": {"O": 84, "V": 15}}, {"branches": 2, "range_cm-1": [1016, 1068], "kinetic_energy_percent": {"O": 77, "V": 23}}], "zero_point_energy_meV_per_atom": 77.7, "vibrational_free_energy_meV_per_atom": {"50 K": 77, "100 K": 75, "200 K": 66, "298 K": 50, "600 K": -34, "1000 K": -199}, "vibrational_entropy_J_per_K_mol_atoms": {"50 K": 1.9, "100 K": 5.4, "200 K": 12.8, "298 K": 19.1, "600 K": 33.3, "1000 K": 45.2}, "isochoric_heat_capacity_J_per_K_mol_atoms": {"50 K": 3.1, "100 K": 7.5, "200 K": 14.0, "298 K": 17.7, "600 K": 22.3, "1000 K": 23.9}, "isochoric_specific_heat_at_298_K_J_per_g_K": 0.668, "mean_on_site_force_constant_N_per_m": {"Mn": 393, "V": 719, "O": 257}, "rms_displacement_along_one_axis_at_298_K_Å": null, "rms_displacement_along_one_axis_at_0_K_Å": null, "rms_displacement_by_axis_at_298_K_Å": null}, "structure": {"cell": {"a": 9.809, "b": 8.482, "c": 5.883, "beta": 109.69}, "sites": [["Mn", "2a", 0, 0.0056, 0], ["V", "4c", 0.1993, 0.6686, 0.983], ["V", "4c", 0.2201, 0.4902, 0.5095], ["O", "4c", 0.0997, 0.0054, 0.3308], ["O", "4c", 0.1208, 0.1702, 0.9538], ["O", "4c", 0.1307, 0.5763, 0.7022], ["O", "4c", 0.1318, 0.8544, 0.9602], ["O", "4c", 0.156, 0.5621, 0.2002], ["O", "4c", 0.1826, 0.3075, 0.4928]], "relaxed_in": "r²SCAN+U (U = 1.7 eV on Mn and 1 eV on V)", "starting_structure": "a calculated one from the Materials Project"}, "ground_state": {"method": "r²SCAN+U", "program": "dft", "energy_above_hull_meV_per_atom": 66, "magnetic_order": "antiferromagnetic"}, "notes_on_the_results": {"notes": ["No mode is imaginary at the wavevectors that were calculated. Between them the interpolation dips to 28i cm⁻¹ in a few modes, which is probably its own error. Calculated directly at q = (1/2, 0, 0), where it gave 23i, the lowest mode is 40 cm⁻¹. At its other dips, calculated directly, the lowest mode is 43 cm⁻¹ at q = (0, 1/2, 0). The interpolation dips at q = (1/8, 1/8, 0) too, where there is no direct result.", "The zone's boundary is listed only where a wave doubles the cell. The softest mode there has 54% of its kinetic energy on O and 46% on V. O moves furthest.", "The displacements are unsettled and may be far off, and the sums at 50 to 200 K are less sure than the rest, since they rest on the longest waves, which the interpolation makes too soft.", "A mode at Γ or on the zone's boundary is too soft, beside the calculation's noise, to be sure of its frequency or that it's real.", "The forces are those of its calculated antiferromagnetic order at 0 K.", "The dispersion's lines are in the reciprocal axes of the conventional cell, and run from Γ up to the wave that doubles the primitive cell. A point with * is interpolated, which is least sure for the lowest branches, and can make a real mode imaginary. At ζ = 0 the longitudinal modes have their shift for that direction. Here the interpolation may well make the lowest modes too soft."]}, "run_times": {"this_property": ["r²SCAN+U single point, 285 runs (spin-polarised): from 26 s (34 atoms, 48 k-points) to 4.2 min (68 atoms, 24 k-points) on 16 vCPUs (Intel Xeon), summing to 7.7 h.", "PBEsol+U single point, 2 runs (34 atoms, spin-polarised): 35 s (24 k-points) and 1.8 min (90 k-points) on 4 vCPUs (Intel Xeon 6975P-C).", "PBEsol+U relaxation (34 atoms, 24 k-points, spin-polarised, 6 steps): 86 s on 4 vCPUs (Intel Xeon Platinum 8175M).", "PBEsol+U single point with band energies, 2 runs (34 atoms, 90 k-points, spin-polarised): 1.8 min (bands at 11 k-points) and 6.5 min (bands at 82 k-points) on 4 vCPUs.", "PBEsol+U single point with band energies (34 atoms, 90 k-points, bands at 44 k-points, spin-polarised): 49 s on 16 vCPUs (AMD EPYC).", "PBEsol+U DFPT permittivity and Born charges with their ground state (34 atoms, 48 k-points, further k-points of its own for the field's response, spin-polarised): 2.0 min on 16 vCPUs (AMD EPYC).", "phonopy, phonon spectrum and thermal properties from given force constants (17 atoms): 5 s on 4 vCPUs (AMD EPYC).", "phonopy, phonon density of states from given force constants (17 atoms): 3 s on 4 vCPUs (AMD EPYC).", "phonopy, phonon dispersion from given force constants (17 atoms): 2 s on 4 vCPUs (AMD EPYC).", "Together these used 124 vCPU-hours."]}}